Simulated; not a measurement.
{"formula": "Li4I2BrCl", "space_group": "Pmn2_1", "property": "band gap", "method": {"name": "HSE06, without phonons or spin–orbit coupling, but for the values that name the coupling", "program": "dft"}, "notes": ["The change that spin–orbit coupling makes to the gap is from HSE06 made self-consistent with it.", "Coordinates of k are in the reciprocal axes of the conventional cell."], "structure": {"cell": {"a": 8.596, "b": 7.311, "c": 6.831}, "sites": [["Li", "2a", 0, 0.1275, 0], ["Li", "2a", 0, 0.8557, 0.4792], ["Li", "4b", 0.2396, 0.6869, 0.044], ["I", "4b", 0.2498, 0.3194, 0.1379], ["Br", "2a", 0, 0.1667, 0.6344], ["Cl", "2a", 0, 0.8305, 0.1352]], "relaxed_in": "r²SCAN+rVV10", "starting_structure": "a calculated one from the Alexandria database"}, "values": {"band_gap_eV": 5.43, "gap_type": "indirect", "valence_top_at": "zone-boundary point k = (0, 0.5, 0)", "conduction_bottom_at": "Γ", "least_direct_gap_eV": 5.48, "least_direct_gap_at": "Γ", "band_gap_with_spin_orbit_eV": 5.26, "gap_type_with_spin_orbit": "direct, or nearly so", "least_direct_gap_with_spin_orbit_eV": 5.26}, "ground_state": {"method": "r²SCAN+rVV10", "program": "dft", "energy_above_hull_meV_per_atom": 19, "band_gap_eV": 4.93, "band_gap_with_spin_orbit_eV": 4.77, "magnetic_order": "none"}, "notes_on_the_results": {"on_the_method": {"known_error": "In our tests on ten ionic halides to which it gave 4 to 6 eV, HSE06 was 1.1 to 2.6 eV narrower than the measured band gap."}}, "run_times": {"this_property": ["HSE06 single point with band energies (16 atoms, 3×3×3 k-mesh, bands at 6 k-points): 34 s on 16 vCPUs (Intel Xeon).", "HSE06 single point (16 atoms, 8 k-points): 6 s on 16 vCPUs (AMD EPYC).", "HSE06+SOC single point (16 atoms, 8 k-points): 42 s on 16 vCPUs (Intel Xeon).", "Together these used 22 vCPU-minutes."]}}